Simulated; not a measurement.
{"formula": "K2SnF8", "space_group": "C2/m", "property": "Mössbauer parameters", "of": {"nucleus": "119Sn"}, "method": {"name": "r²SCAN", "program": "dft", "known_error": "In our tests its isomer shifts missed 27 measured ones by 0.12 mm/s on average, and its splittings were typically a quarter off, and too large for tin(II)."}, "notes": ["The parameters are for atoms at rest. Velocities are for the γ ray of 23.87 keV. The splitting has the sign of eQVzz, for the excited level's tabulated quadrupole moment Q of −132 mb (Stone, IAEA, INDC(NDS)-0833, 2021).", "The isomer shift is against CaSnO₃ or SnO₂, from the density at the nucleus by a straight line that is fitted to the measured shifts of 27 sites. How well it ranks similar crystals hasn't been tested.", "Spin–orbit coupling is left out, which can move the gradients at and beside Sn. In our tests it moved some heavy elements' by next to nothing, and Bi's in Bi₂Se₃ by over half.", "The remaining notes are on the crystal's structure and ground state.", "The gap of a halide in r²SCAN is typically 25 to 35% too narrow, by our tests."], "caution": "The crystal's structure or ground state is in some doubt; see the notes after the results.", "values": {"sites": {"Sn": {"isomer_shift_mm_per_s": -0.25, "quadrupole_splitting_mm_per_s": -0.24, "Vzz_1e21_V_per_m2": 2.71, "asymmetry": 0.68, "Vzz_axis": "along a (towards a neighbouring F)"}}}, "structure": {"cell": {"a": 12.282, "b": 6.039, "c": 6.638, "beta": 129.39}, "sites": [["K", "4i", 0.248, 0, 0.7369], ["Sn", "2a", 0, 0, 0], ["F", "4i", 0.1694, 0, 0.0233], ["F", "4i", 0.4274, 0, 0.3919], ["F", "8j", 0.0878, 0.2276, 0.2737]], "relaxed_in": "r²SCAN", "starting_structure": "a calculated one from the Alexandria database"}, "ground_state": {"method": "r²SCAN", "program": "dft", "energy_above_hull_meV_per_atom": 22, "magnetic_order": "none"}, "notes_on_the_results": {"notes": ["By Löwdin's projections, Sn's valence shell holds 0.72 s and 1.24 p electrons, of which the p orbital along the axis of Vzz holds 0.41 electrons, and the two across it 0.42 each on average. These counts move charge from anions to cations, so they compare only between sites with like neighbours, and to about 0.03 electron. In our tests an imbalance of under 0.2 electron followed the gradient poorly. In a few test crystals an s electron was worth about +3.6 mm/s of shift, and a p electron −0.4.", "The remaining notes are on the crystal's structure and ground state.", "The crystal's relaxation moved far from the starting structure."]}, "run_times": {"this_property": ["r²SCAN single point with electric field gradients (11 atoms, 6×6×6 k-mesh): 11 s on 4 vCPUs (AMD EPYC).", "r²SCAN single point (11 atoms, 6×6×6 k-mesh): 11 s on 4 vCPUs (AMD EPYC).", "Together these used 88 vCPU-seconds."]}}